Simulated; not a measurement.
{"formula": "Ba3Ca2(PO4)3F", "space_group": "P6_3/m", "property": "electric field gradients and quadrupole couplings", "method": {"name": "r²SCAN", "program": "dft", "known_error": "In our tests on 74 crystals, 83 quadrupole couplings of various elements lay typically 10% from the measured ones, and within 25% four times in five, though small ones can be far off."}, "notes": ["The gradients are for atoms at rest. Vzz is the tensor's principal value of largest size. A coupling is the size of eQVzz/h, for the isotope's tabulated quadrupole moment Q (Stone, IAEA, INDC(NDS)-0833, 2021). A site's number counts its element's sites in the structure's order.", "The remaining notes are on the crystal's structure and ground state.", "The gap in r²SCAN is typically 20 to 30% too narrow, by our tests."], "values": {"sites": {"Ba": {"Vzz_1e21_V_per_m2": 10.6, "asymmetry": 0.27, "isotope": "137Ba", "quadrupole_coupling_size_MHz": 60.4, "highest_NQR_line_MHz": 30.6}, "Ca": {"Vzz_1e21_V_per_m2": -3.32, "asymmetry": 0.0, "isotope": "43Ca", "quadrupole_coupling_size_MHz": 3.28, "highest_NQR_line_MHz": 0.702}, "P": {"Vzz_1e21_V_per_m2": 0.39, "asymmetry": 0.55}, "O1": {"Vzz_1e21_V_per_m2": 8.14, "asymmetry": 0.0, "Vzz_axis": "at right angles to c (towards a neighbouring P)", "isotope": "17O", "quadrupole_coupling_size_MHz": 5.04, "highest_NQR_line_MHz": 1.51}, "O2": {"Vzz_1e21_V_per_m2": 7.55, "asymmetry": 0.22, "Vzz_axis": "at right angles to c (towards a neighbouring P)", "isotope": "17O", "quadrupole_coupling_size_MHz": 4.67, "highest_NQR_line_MHz": 1.39}, "O3": {"Vzz_1e21_V_per_m2": 7.42, "asymmetry": 0.28, "Vzz_axis": "towards a neighbouring P", "isotope": "17O", "quadrupole_coupling_size_MHz": 4.59, "highest_NQR_line_MHz": 1.36}, "F": {"Vzz_1e21_V_per_m2": 0.64, "asymmetry": 0.0}}}, "structure": {"cell": {"a": 9.851, "c": 7.427}, "sites": [["Ba", "6h", 0.0263, 0.2655, 0.25], ["Ca", "4f", "1/3", "2/3", 0.5043], ["P", "6h", 0.4178, 0.3827, 0.25], ["O", "6h", 0.1399, 0.6247, 0.25], ["O", "6h", 0.5465, 0.1443, 0.25], ["O", "12i", 0.0732, 0.3514, 0.5825], ["F", "2a", 0, 0, 0.25]], "relaxed_in": "r²SCAN", "starting_structure": "a calculated one from the Open Quantum Materials Database"}, "ground_state": {"method": "r²SCAN", "program": "dft", "energy_above_hull_meV_per_atom": 28, "magnetic_order": "none"}, "notes_on_the_results": {"notes": ["By Löwdin's projections, O1's p orbital along the axis of Vzz holds 1.56 electrons, and the two across it 1.77 each on average; O2's p orbital along the axis of Vzz holds 1.56 electrons, and the two across it 1.76 each on average; O3's p orbital along the axis of Vzz holds 1.56 electrons, and the two across it 1.76 each on average. These counts move charge from anions to cations, so they compare only between sites with like neighbours, and to about 0.03 electron. In our tests such counts followed large changes of a gradient, but not always those of about 10%."]}, "run_times": {"this_property": ["r²SCAN single point with electric field gradients (42 atoms, 80 k-points): 10 s on 16 vCPUs (AMD EPYC).", "r²SCAN single point (42 atoms, 80 k-points): 21 s on 16 vCPUs (AMD EPYC).", "Together these used 8.3 vCPU-minutes."]}}